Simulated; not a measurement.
{"formula": "Ni2N", "space_group": "P4/mmm", "property": "relaxed structure and formation energy", "method": {"name": "r²SCAN", "program": "dft", "known_error": "On compounds other than oxides and halides in our tests, it missed measured formation enthalpies by 0.06 eV per atom and volumes by 1.6% on average. Its competing phases and elements may have used any of our builds. Put on one zero, their energies agreed within 0.13 meV per atom in nine of ten, but about one magnetic run in fifty ended in another state."}, "notes": ["A learned potential took the relaxation's first steps, and DFT finished it. No distortion of lower symmetry was looked for, except any that an order of spins or orbitals brings, so the crystal may be unstable against one.", "The hull is built from a list of measured and predicted phases of these elements, in the same method. Most of those were relaxed by a learned potential and then loosely by DFT, which in a few left the potential's cell as it was.", "In our tests the cohesive energies of 22 transition metals missed by 0.4 eV per atom on average, and a compound carries its elements' errors in proportion.", "The states at the Fermi level are averaged over about 0.1 eV.", "A label such as Ni1 counts that element's sites, in the structure's order.", "Our list of phases has no other structure of this formula, so none was compared."], "values": {"formation_energy_eV_per_atom": 0.09, "energy_above_hull_meV_per_atom": 95, "cohesive_energy_eV_per_atom": 4.61, "band_gap_eV": 0.0, "states_at_fermi_level_per_eV_per_atom": 0.66, "unenhanced_sommerfeld_coefficient_mJ_per_K2_per_mol_of_atoms": 1.57, "density_g_per_cm3": 7.79, "volume_Å3_per_atom": 9.33, "magnetic_order": "none", "dimensions_of_bonding": 3, "is_polar": false, "nearest_neighbours_Å": {"Ni–N": 1.81}, "neighbours": {"Ni1": "2 N at 1.81 Å (180° apart) and 12 Ni (8 at 2.67 and 4 at 2.78 Å)", "Ni2": "4 N at 1.96 Å and 12 Ni (8 at 2.67 and 4 at 2.78 Å)", "N": "6 Ni (2 at 1.81 and 4 at 1.96 Å) [NNi₆ octahedron]"}, "lowest_mixture_of_other_formulas": [{"formula": "Ni", "share_of_atoms": 0.667}, {"formula": "N2", "space_group": "Pa-3", "share_of_atoms": 0.333, "formation_energy_eV_per_atom": -0.016, "structure_is_from": "the Materials Project"}], "energy_above_that_mixture_meV_per_atom": 95}, "structure": {"cell": {"a": 2.778, "c": 3.628}, "sites": [["Ni", "1a", 0, 0, 0], ["Ni", "1d", 0.5, 0.5, 0.5], ["N", "1b", 0, 0, 0.5]], "relaxed_in": "r²SCAN", "before_relaxation": {"source": "a calculated one from the Open Quantum Materials Database", "space_group": "P4/mmm", "cell": {"a": 2.804, "c": 3.644}, "sites": [["Ni", "1a", 0, 0, 0], ["Ni", "1d", 0.5, 0.5, 0.5], ["N", "1b", 0, 0, 0.5]]}}, "notes_on_the_results": {"notes": ["Through its 2 N, Ni1 shares corners with 10 Ni (Ni–N–Ni 90 to 180°). Through its 4 N, Ni2 shares edges with 4 Ni, and corners with 12 Ni (Ni–N–Ni 90 to 180°).", "The formation energy is relative to ferromagnetic fcc Ni and N₂ molecules.", "No lower state came from starting with parallel or opposed spins."]}, "run_times": {"relaxation_and_ground_state": ["The learned potential PET-OMat, first guess at the structure, which DFT may not use (3 atoms): 10 s on 4 vCPUs (AMD EPYC).", "r²SCAN single point, 11 runs: from 2 s (3 atoms, 1,176 k-points, light settings) to 12 s (6 atoms, 588 k-points, spin-polarised, light settings) on 4 vCPUs, summing to 64 s.", "r²SCAN relaxation (3 atoms, 1,280 k-points, 5 steps): 8 s on 4 vCPUs (Intel Xeon Platinum 8488C).", "r²SCAN relaxation (3 atoms, 7,436 k-points, 6 steps): 5 s on 16 vCPUs (AMD EPYC).", "r²SCAN single point with band energies (3 atoms, 1,536 k-points, bands at 603 k-points): 7 s on 4 vCPUs (Intel Xeon 6975P-C).", "Together these used 7.3 vCPU-minutes."]}}